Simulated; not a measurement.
{"property": "core-level binding energies and their shifts (XPS)", "surface": "hydroxylated α-Al₂O₃(0001), with 15.3 bridging OH per nm²", "species": "SiMe3(NEt2) ((diethylamino)trimethylsilane), adsorbed whole. No atom of it is within bonding distance of the surface. It accepts 1 hydrogen bond.", "structure_from": "r²SCAN+rVV10 in our DFT code relaxed it, after a search with a learned potential. It's the lowest structure found in which the adsorbate stays whole, and its reactions, which may lead lower, weren't searched for. In that functional it lies at -0.81 eV from the clean slab and the free adsorbate.", "series": ["Core levels after adsorption of trimethylsilyl compounds, Me3SiX, on hydroxylated α-Al₂O₃(0001), with 15.3 bridging OH per nm², changing the group X", "Core levels after adsorption of SiMe3(NEt2) on hydroxylated crystalline oxides, changing the oxide", "Core levels after adsorption of SiMe3(NEt2) on the metals, nitrides and oxides that meet in selective deposition, changing the surface"], "slab": "The slab was cut from the bulk crystal, with 4 Al–O₃–Al layers, of which the lowest is held. Each outer Al was replaced by three H. Its back is bare and relaxed. Here its cell has 49 Al, 84 O, 40 H, Si, 7 C and N in all, on 1.37 nm², which makes 0.73 of the added species per nm².", "definition": "A binding energy is the energy that takes one electron out of that atom's core shell, with the other electrons relaxed and the nuclei held, as in the main line of an X-ray photoelectron spectrum (XPS). It counts from the clean face's vacuum level, with the substrate's own lines held where they are on the clean face, as spectra are aligned in practice. A measured spectrum counts from the sample's Fermi level, and so lies several eV lower, so it's the distances between the lines here, the substrate's included, that compare with one. A shift is this line less the other, so that a positive one is a higher binding energy. Its initial-state part is the change in the depth of the shell's Kohn–Sham level without a hole, and its final-state part is the rest, which is negative where the hole is better screened. Satellites, multiplets and vibrations are left out.", "method": "Plane-wave PAW DFT in VASP 6.6.1, in r²SCAN, HSE06 and PBEsol, all on that one structure, with a cutoff of 450 eV, real-space projectors, Gaussian smearing of 0.05 eV, the Γ point, and the Coulomb kernel cut off across the vacuum. The PAW files are Al_GW, O, H, Si_GW, C and N_GW. Each energy is the difference of two self-consistent total energies, with and without the hole (ΔSCF). The hole is spherical and has no spin, and the rest of the core is frozen. The runs have no spin. The electron leaves the slab. Our own classical correction turns the thin slab, with a hole in every cell, into a thick solid with one hole. It treats the hole as a charge in a layered dielectric (after Komsa and Pasquarello, Phys. Rev. Lett. 110, 095505, 2013), whose permittivity is the slab's own answer to a field in r²SCAN. With a hole the bands' fillings are held, with few or no empty bands, so VASP's warnings of too few bands and of their order are expected. The energy is minimised until a step gains under 3 meV, or for at most 16 steps (twice, if those still gain over 30), in PBEsol from the ground state's orbitals, and then in each other functional from the last one's. That aims at the state which grows out of the ground state, though where the hole pulls an empty level down, electrons can drift into it. Charges are Bader's, from critic2, and count the hole's own. They're only a rough guide to a shift, since a hole makes its atom's basin swell, and the border between two atoms of one element moves easily. So a species' gain of Bader electrons overstates what the hole draws from the slab, most of all where its atom is bonded to the surface. A bond here is a distance within about 0.4 Å of the sum of two covalent radii.", "scale": "The calculation gives only differences, so each functional is made to match one measured line of each element, which no shift depends on: Si 2p3/2 at 107.1 eV in SiH4 gas (our estimate from the 107.3 eV that Ozaki et al., 2016 give for Si 2p, which we take for the doublet's centre); N 1s at 405.52 eV in NH3 gas (as given by Jana and Herbert, 2023); C 1s at 290.84 eV in CH4 gas (as given by Wang and Chong, 2025); Al 2p3/2 at 72.7 eV from the Fermi level in aluminium (as given by Preobrajenski et al., 2021), with HSE06 made to match r²SCAN on AlCl3 gas instead; O 1s at 539.9 eV in H2O gas (as given by Ozaki et al., 2016). ", "known_errors": "Our lab check was on OH, water and small molecules on oxides, half of them on TiO₂. r²SCAN missed 14 measured shifts between two lines of one element in one sample by 0.30 eV on average, or 11% of their mean size (HSE06 by 0.31 eV and PBEsol by 0.29 eV), and by 1.1 at most, and had the right sign in 14 of the 14 of 0.2 eV or more. It missed 4 distances between lines of unlike elements by 0.34 eV on average, or 0.16% (HSE06 by 0.26 eV and PBEsol by 0.53 eV), and by 0.5 at most. That met our own marks. It had no case like this one, with such a species on this sort of substrate, so these values' errors may be larger. The scale of Al is set in a metallic crystal, and carries over to other materials less well. On such scales r²SCAN's binding energies of gases were off from measurements by -0.1 to +0.1 eV for Sn, -1.2 to -0.3 eV for Ti, -1.1 to -0.3 eV for Cr, +0.3 to +0.4 eV for Fe and +0.2 to +0.9 eV for Co (at most 0.3%), and no other element was tested. A distance between such a line and another element's has that error too, and shifts between like compounds should be surer. On the molecules by which we chose the PAW files, r²SCAN's shifts differed on average from those of all-electron PySCF, whose whole core relaxes, by 0.18 eV for Si (7%; 6 molecules; 0.11 eV in the final-state part alone), 0.04 eV for N (1%; 8 molecules; 0.02 eV in the final-state part alone), 0.05 eV for C (1%; 10 molecules; 0.03 eV in the final-state part alone), 0.15 eV for Al (6%; 6 molecules; 0.09 eV in the final-state part alone) and 0.03 eV for O (2%; 8 molecules; 0.05 eV in the final-state part alone). In tests on a few insulators and semiconductors, a line moved by 0.03 eV on average and 0.16 at most with the holes twice as far apart, at the same coverage (21 holes, in PBEsol); by 0.03 eV on average and 0.10 at most with a thicker slab (9 holes, in PBEsol); by 0.01 eV on average and 0.08 at most with a finer k-mesh (15 holes, in PBEsol); by 0.03 eV on average and 0.13 at most with a cutoff of 600 eV and exact projectors (9 holes, in r²SCAN). Between our thin slabs of one compound, the distance of the substrate's own lines from each other varies by up to about 0.4 eV (0.7 in SrTiO₃). No shift of a surface species from a free molecule was checked against measurements, and such a one also has the error of the face's vacuum level. The lines are for this coverage, and include the field of the species in the other cells. In three PBEsol tests outside metals, a quarter of the coverage moved a line by 0.14 to 0.37 eV, or 14 to 27% of the species' change to the vacuum level. A line also depends on its structure: bonds 0.02 Å shorter moved one molecule's Hf 4f by 0.22 eV.", "substrate": {"about": "Its own lines are of a hole on one atom near the clean slab's middle, which is only 4 Å under its outermost atoms, moved by their initial-state shifts to the mean of that element's atoms there.", "binding_energy_eV": {"Al 2p3/2": {"r²SCAN": 77.52, "HSE06": 77.42, "PBEsol": 77.28}, "O 1s": {"r²SCAN": 534.24, "HSE06": 534.16, "PBEsol": 534.34}}, "standard_deviation_of_those_atoms'_levels_in_r²SCAN_eV": {"Al": 0.13, "O": 0.04}, "electronic_permittivity_in_the_slab's_middle_in_r²SCAN": 3.2, "change_of_the_vacuum_level_from_the_clean_face's_in_r²SCAN_eV": -0.04}, "lines": [{"line": "Si 2p3/2", "atom": "Si1", "which_is": "Si in SiMe3(NEt2) (which has no bond to the surface), bonded to N and 3 C", "atoms_like_it_with_itself": 1, "bond_lengths_ang": {"N": [1.76], "C": [1.87, 1.88, 1.88]}, "height_over_the_clean_face's_outermost_heavy_atom_ang": 3.7, "binding_energy_eV": {"r²SCAN": 105.15, "HSE06": 105.17, "PBEsol": 105.12}, "shifts": [{"from": "free SiMe3(NEt2)'s Si bonded to N and 3 C", "eV": {"r²SCAN": -0.61, "HSE06": -0.61, "PBEsol": -0.63}, "initial-state_part_in_r²SCAN_eV": 0.16, "final-state_part_in_r²SCAN_eV": -0.77}], "in_r²SCAN": {"bader_charge_without_and_with_the_hole_e": [2.86, 2.09], "species'_gain_of_bader_electrons_with_the_hole": 0.06, "correction_for_the_hole's_images_already_included_eV": 2.72}}, {"line": "N 1s", "atom": "N2", "which_is": "N in SiMe3(NEt2) (which has no bond to the surface), bonded to 2 C and Si", "atoms_like_it_with_itself": 1, "bond_lengths_ang": {"C": [1.47, 1.47], "Si": [1.76]}, "hydrogen_bonds": ["accepted from O, 2.12 Å from the H"], "height_over_the_clean_face's_outermost_heavy_atom_ang": 3.0, "binding_energy_eV": {"r²SCAN": 402.82, "HSE06": 402.87, "PBEsol": 402.96}, "shifts": [{"from": "free SiMe3(NEt2)'s N bonded to 2 C and Si", "eV": {"r²SCAN": -0.56, "HSE06": -0.57, "PBEsol": -0.58}, "initial-state_part_in_r²SCAN_eV": 0.3, "final-state_part_in_r²SCAN_eV": -0.86}], "in_r²SCAN": {"bader_charge_without_and_with_the_hole_e": [-1.51, -1.32], "species'_gain_of_bader_electrons_with_the_hole": 0.07, "correction_for_the_hole's_images_already_included_eV": 2.68}}, {"line": "C 1s", "atom": "C3", "which_is": "C in SiMe3(NEt2) (which has no bond to the surface), bonded to 2 H, N and C", "atoms_like_it_with_itself": 2, "bond_lengths_ang": {"H": [1.09, 1.1], "N": [1.47], "C": [1.53]}, "height_over_the_clean_face's_outermost_heavy_atom_ang": 2.9, "binding_energy_eV": {"r²SCAN": 290.03, "HSE06": 290.06, "PBEsol": 290.02}, "shifts": [{"from": "free SiMe3(NEt2)'s C bonded to 2 H, N and C", "eV": {"r²SCAN": -1.1, "HSE06": -1.09, "PBEsol": -1.13}, "initial-state_part_in_r²SCAN_eV": -0.21, "final-state_part_in_r²SCAN_eV": -0.89}], "in_r²SCAN": {"bader_charge_without_and_with_the_hole_e": [0.36, -0.73], "species'_gain_of_bader_electrons_with_the_hole": 0.06, "range_of_the_like_atoms'_initial-state_shifts_from_this_one_eV": [0.0, 0.32], "correction_for_the_hole's_images_already_included_eV": 2.65}}, {"line": "C 1s", "atom": "C4", "which_is": "C in SiMe3(NEt2) (which has no bond to the surface), bonded to 3 H and Si", "atoms_like_it_with_itself": 3, "bond_lengths_ang": {"H": [1.09, 1.09, 1.09], "Si": [1.88]}, "height_over_the_clean_face's_outermost_heavy_atom_ang": 5.6, "binding_energy_eV": {"r²SCAN": 288.98, "HSE06": 289.0, "PBEsol": 288.99}, "shifts": [{"from": "free SiMe3(NEt2)'s C bonded to 3 H and Si", "eV": {"r²SCAN": -0.6, "HSE06": -0.6, "PBEsol": -0.64}, "initial-state_part_in_r²SCAN_eV": 0.06, "final-state_part_in_r²SCAN_eV": -0.66}], "in_r²SCAN": {"bader_charge_without_and_with_the_hole_e": [-0.66, -1.38], "species'_gain_of_bader_electrons_with_the_hole": 0.06, "range_of_the_like_atoms'_initial-state_shifts_from_this_one_eV": [-0.22, 0.02], "correction_for_the_hole's_images_already_included_eV": 2.9}}, {"line": "C 1s", "atom": "C5", "which_is": "C in SiMe3(NEt2) (which has no bond to the surface), bonded to 3 H and C", "atoms_like_it_with_itself": 2, "bond_lengths_ang": {"H": [1.09, 1.09, 1.09], "C": [1.53]}, "height_over_the_clean_face's_outermost_heavy_atom_ang": 4.2, "binding_energy_eV": {"r²SCAN": 289.61, "HSE06": 289.63, "PBEsol": 289.6}, "shifts": [{"from": "free SiMe3(NEt2)'s C bonded to 3 H and C", "eV": {"r²SCAN": -0.61, "HSE06": -0.61, "PBEsol": -0.65}, "initial-state_part_in_r²SCAN_eV": 0.07, "final-state_part_in_r²SCAN_eV": -0.68}], "in_r²SCAN": {"bader_charge_without_and_with_the_hole_e": [0.08, -1.08], "species'_gain_of_bader_electrons_with_the_hole": 0.05, "correction_for_the_hole's_images_already_included_eV": 2.77}}], "agreement_of_the_functionals": {"shifts_whose_sign_they_agree_on": 5, "shifts_whose_sign_they_disagree_on": 0, "their_mean_span": "0.03 eV, or 5% of the shifts' mean size"}, "structure": {"about": "In Å, with z along the outward normal. The atoms with lines are numbered, and the rest of the species and the slab's nearest atoms follow.", "cell_ang": [[12.576, 0.0, 0.0], [-6.288, 10.891, 0.0], [0.0, 0.0, 23.0]], "atoms": ["Si1 0.00 0.00 0.00", "N2 1.56 0.41 -0.71", "C3 2.55 -0.67 -0.84", "C4 -0.01 0.24 1.86", "C5 3.22 -1.13 0.46", "H 0.24 1.27 2.13", "H 0.71 -0.41 2.37", "H -1.00 0.04 2.27", "C -1.38 1.04 -0.72", "H -1.58 1.93 -0.11", "H -1.15 1.37 -1.74", "H -2.31 0.45 -0.75", "C -0.33 -1.80 -0.38", "H -0.18 -2.07 -1.43", "H -1.37 -2.04 -0.11", "H 0.31 -2.47 0.21", "C 1.30 2.89 -0.54", "C 2.20 1.68 -0.36", "H 1.89 3.80 -0.43", "H 0.84 2.89 -1.53", "H 0.51 2.92 0.21", "H 3.09 1.78 -1.00", "H 2.59 1.67 0.67", "H 2.06 -1.52 -1.32", "H 3.31 -0.33 -1.55", "H 3.74 -0.31 0.96", "H 2.49 -1.54 1.16", "H 3.95 -1.91 0.25", "H 2.68 2.38 -2.90", "H 1.47 0.44 -2.82", "H -0.89 -0.71 -2.91", "H -2.93 2.02 -2.87", "O -0.52 2.22 -3.74", "H 0.23 2.83 -3.74", "H 3.65 -2.30 -2.93", "O 0.38 -2.45 -3.73", "H -2.02 -2.63 -2.87", "O 3.97 0.65 -3.72", "H 1.12 -1.82 -3.72", "H 0.68 5.14 -2.87", "O 2.33 2.67 -3.75", "O -1.26 -0.44 -3.75", "O 3.25 -2.01 -3.75", "O -3.08 1.77 -3.78", "H -1.76 3.94 -2.91", "O 1.40 0.22 -3.77", "O 0.51 4.88 -3.78", "H 4.72 1.27 -3.70", "H 2.49 -4.20 -2.88", "Al -0.12 0.68 -4.64", "H 6.07 -1.08 -2.88", "O -2.18 -2.90 -3.78"]}, "run_times": ["the ground state of a slab in VASP, in PBEsol and then r²SCAN and then HSE06, with its answer to a field (182 atoms): 2,158 s on 16 vCPUs (AMD EPYC).", "a core hole of a slab in VASP, in PBEsol and then r²SCAN and then HSE06, 5 runs (182 atoms): 936 to 1,577 s each on 16 vCPUs (AMD EPYC, Intel Xeon)."]}